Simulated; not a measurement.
{"formula": "C13H13ClO5", "space_group": "C2", "property": "band gap", "method": {"name": "HSE06, without phonons or spin–orbit coupling, but for the values that name the coupling", "program": "dft", "known_error": ""}, "notes": ["Coordinates of k are in the reciprocal axes of the conventional cell."], "values": {"band_gap_eV": 3.99, "gap_type": "direct", "valence_top_at": "zone-boundary point k = (1, 0, 0)", "conduction_bottom_at": "zone-boundary point k = (1, 0, 0)", "least_direct_gap_eV": 3.99, "band_gap_with_spin_orbit_eV": 3.99}, "structure": {"cell": {"a": 21.778, "b": 9.103, "c": 6.434, "beta": 107.07}, "sites": [["C", "4c", -0.0005, 0, 0.2462], ["C", "4c", 0.0114, 0.268, 0.7602], ["C", "4c", 0.02, 0.4079, 0.2791], ["C", "4c", 0.0282, 0.1412, 0.2756], ["C", "4c", 0.0669, 0.9857, 0.8129], ["C", "4c", 0.0776, 0.2528, 0.8236], ["C", "4c", 0.0842, 0.4158, 0.3568], ["C", "4c", 0.0961, 0.1558, 0.3419], ["C", "4c", 0.1049, 0.1123, 0.8469], ["C", "4c", 0.1233, 0.5496, 0.4303], ["C", "4c", 0.1749, 0.5758, 0.3187], ["C", "4c", 0.2005, 0.9699, 0.9331], ["C", "4c", 0.2182, 0.7051, 0.4176], ["H", "4c", 0.0079, 0.5083, 0.7453], ["H", "4c", 0.0805, 0.912, 0.3119], ["H", "4c", 0.0872, 0.8766, 0.8338], ["H", "4c", 0.0915, 0.6446, 0.4093], ["H", "4c", 0.1088, 0.3479, 0.8535], ["H", "4c", 0.149, 0.5389, 0.6041], ["H", "4c", 0.1866, 0.9061, 0.0556], ["H", "4c", 0.1887, 0.9085, 0.7805], ["H", "4c", 0.189, 0.8049, 0.3994], ["H", "4c", 0.2031, 0.4763, 0.32], ["H", "4c", 0.2119, 0.1321, 0.343], ["H", "4c", 0.2516, 0.9936, 0.9896], ["H", "4c", 0.2541, 0.721, 0.3305], ["O", "4c", 0.0355, 0.8783, 0.2766], ["O", "4c", 0.1219, 0.2923, 0.3853], ["O", "4c", 0.1354, 0.0534, 0.3667], ["O", "4c", 0.1693, 0.1098, 0.9034], ["O", "4c", 0.2471, 0.6809, 0.6415], ["Cl", "4c", 0.137, 0.6168, 0.0328]], "relaxed_in": "r²SCAN+rVV10", "starting_structure": "a measured one from the Crystallography Open Database"}, "ground_state": {"method": "r²SCAN+rVV10", "program": "dft", "energy_above_hull_meV_per_atom": 221, "band_gap_eV": 3.26, "magnetic_order": "none"}, "notes_on_the_results": {"notes": ["The valence bands are as high at Γ, to within 0.01 eV.", "Spin–orbit coupling doesn't change the gap in r²SCAN on this structure, and so is taken not to change HSE06's."]}, "run_times": {"this_property": ["HSE06 single point with band energies (64 atoms, 9 k-points, bands at 5 k-points): 47 s on 16 vCPUs (Intel Xeon).", "r²SCAN single point, 2 runs (64 atoms): 20 s (16 k-points) and 37 s (64 k-points) on 16 vCPUs (Intel Xeon).", "r²SCAN single point with band energies, 2 runs (64 atoms, 16 k-points): 15 s (bands at 11 k-points) and 26 s (bands at 47 k-points) on 16 vCPUs.", "r²SCAN+SOC single point with band energies (64 atoms, 16 k-points, with a search for the band edges over many further k-points): 3.2 min on 16 vCPUs (Intel Xeon).", "Together these used 91 vCPU-minutes.", "Of these, the runs added for a study of the band edges with spin–orbit coupling (methods run: r²SCAN, r²SCAN+SOC) used 78 vCPU-minutes.", "A calculation may also rest on runs that weren't added for it."]}}